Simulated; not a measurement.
{"formula": "CsRbSn2Sb2", "space_group": "P3m1", "property": "Mössbauer parameters", "of": {"nucleus": "119Sn"}, "method": {"name": "r²SCAN+rVV10", "program": "dft", "known_error": "In our tests its isomer shifts missed 27 measured ones by 0.12 mm/s on average, and its splittings were typically a quarter off, and too large for tin(II)."}, "notes": ["The parameters are for atoms at rest. Velocities are for the γ ray of 23.87 keV. The splitting has the sign of eQVzz, for the excited level's tabulated quadrupole moment Q of −132 mb (Stone, IAEA, INDC(NDS)-0833, 2021). A site's number counts its element's sites in the structure's order.", "The isomer shift is against CaSnO₃ or SnO₂, from the density at the nucleus by a straight line that is fitted to the measured shifts of 27 sites. How well it ranks similar crystals hasn't been tested.", "Spin–orbit coupling is left out, which can move the gradients at and beside Sn and Sb. In our tests it moved some heavy elements' by next to nothing, and Bi's in Bi₂Se₃ by over half.", "The remaining notes are on the crystal's structure and ground state.", "With spin–orbit coupling a gap in r²SCAN+rVV10 is usually too narrow, so it needn't be nearer the real one than the gap without."], "caution": "The crystal's structure or ground state is in some doubt; see the notes after the results.", "values": {"sites": {"Sn1": {"isomer_shift_mm_per_s": 2.44, "quadrupole_splitting_mm_per_s": 1.12, "Vzz_1e21_V_per_m2": -13.5, "asymmetry": 0, "Vzz_axis": "along c"}, "Sn2": {"isomer_shift_mm_per_s": 2.43, "quadrupole_splitting_mm_per_s": 1.1, "Vzz_1e21_V_per_m2": -13.3, "asymmetry": 0, "Vzz_axis": "along c"}}, "mean_isomer_shift_mm_per_s": 2.44}, "structure": {"cell": {"a": 4.442, "c": 13.849}, "sites": [["Cs", "1a", 0, 0, 0], ["Rb", "1b", "1/3", "2/3", 0.5002], ["Sn", "1c", "2/3", "1/3", 0.2127], ["Sn", "1c", "2/3", "1/3", 0.6992], ["Sb", "1a", 0, 0, 0.3134], ["Sb", "1b", "1/3", "2/3", 0.7999]], "relaxed_in": "r²SCAN+rVV10", "starting_structure": "a calculated one from the Open Quantum Materials Database"}, "ground_state": {"method": "r²SCAN+rVV10", "program": "dft", "energy_above_hull_meV_per_atom": 0, "magnetic_order": "none"}, "notes_on_the_results": {"notes": ["By Löwdin's projections, Sn1's valence shell holds 1.58 s and 2.47 p electrons, of which the p orbital along the axis of Vzz holds 0.98 electrons, and the two across it 0.74 each on average; Sn2's valence shell holds 1.64 s and 2.61 p electrons, of which the p orbital along the axis of Vzz holds 1.07 electrons, and the two across it 0.77 each on average. These counts move charge from anions to cations, so they compare only between sites with like neighbours, and to about 0.03 electron. In our tests such counts followed large changes of a gradient, but not always those of about 10%. In a few test crystals an s electron was worth about +3.6 mm/s of shift, and a p electron −0.4.", "The remaining notes are on the crystal's structure and ground state.", "In r²SCAN+rVV10, a gap as narrow as this crystal's is often half the real one, or less."]}, "run_times": {"this_property": ["r²SCAN+rVV10 single point with electric field gradients (6 atoms, 225 k-points): 30 s on 4 vCPUs (Intel Xeon).", "r²SCAN+rVV10 single point (6 atoms, 225 k-points): 46 s on 4 vCPUs (Intel Xeon).", "Together these used 5.1 vCPU-minutes."]}}